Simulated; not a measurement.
{"formula": "SrRhRuO6", "space_group": "P312", "property": "relaxed structure and formation energy", "method": {"name": "r²SCAN", "program": "dft", "known_error": "On oxides and halides in our tests, it missed measured formation enthalpies by 0.07 eV per atom and volumes by 1% on average. Its competing phases and elements may have used one too. Put on one zero, their energies agreed within 0.13 meV per atom in nine of ten, but about one magnetic run in fifty ended in another state."}, "notes": ["A learned potential took the relaxation's first steps, and DFT finished it. No distortion of lower symmetry was looked for, except any that an order of spins or orbitals brings, so the crystal may be unstable against one.", "The hull is built from a list of measured and predicted phases of these elements, in the same method. Most of those were relaxed by a learned potential and then loosely by DFT, which in a few left the potential's cell as it was.", "In our tests the cohesive energies of 22 transition metals missed by 0.4 eV per atom on average, and a compound carries its elements' errors in proportion.", "The formation energy is relative to fcc Sr (ferromagnetic in r²SCAN, unlike the real metal; the moments lower that metal by about 8 meV per Sr atom), fcc Rh, hcp Ru and O₂ molecules.", "Our list of phases has no other structure of this formula, so none was compared.", "Its gap is called direct or indirect in the zone of the magnetic cell, which is twice as large as the crystal's primitive cell and folds its bands.", "r²SCAN can choose the wrong magnetic order, or give one to a crystal that really has none."], "caution": "Some of these results are doubtful; see the notes after them.", "values": {"formation_energy_eV_per_atom": -1.497, "energy_above_hull_meV_per_atom": 28, "cohesive_energy_eV_per_atom": 4.89, "band_gap_eV": 0.16, "gap_is_direct": false, "least_direct_gap_eV": 0.27, "density_g_per_cm3": 5.22, "volume_Å3_per_atom": 13.69, "magnetic_order": "antiferromagnetic", "kind_of_order_is_decided_in_this_method": true, "net_moment_μB_per_formula_unit": 0.0, "dimensions_of_bonding": 3, "is_polar": false, "nearest_neighbours_Å": {"Ru–O": 1.92, "Rh–O": 1.95, "Sr–O": 2.54}, "neighbours": {"Sr": "6 O at 2.54 Å [SrO₆ octahedron, angles 86 to 94°]", "Rh": "6 O at 1.95 Å [RhO₆ octahedron, angles 77 to 98°]", "Ru": "6 O at 1.92 Å [RuO₆ octahedron, angles 79 to 98°]", "O": "1 Ru at 1.92 Å, 1 Rh at 1.95 Å (Ru–O–Rh 102°) and 1 Sr at 2.54 Å"}, "shortest_distances_of_other_pairs_Å": {"Rh–Ru": 3.01, "Sr–Rh": 3.99, "Sr–Ru": 3.99}, "lowest_mixture_of_other_formulas": [{"formula": "SrRuO4", "space_group": "I4_1/a", "share_of_atoms": 0.667, "formation_energy_eV_per_atom": -1.81, "structure_is_from": "our own calculations"}, {"formula": "RhO2", "space_group": "P4_2/mnm", "share_of_atoms": 0.333, "formation_energy_eV_per_atom": -0.956, "structure_is_from": "the Materials Project"}], "energy_above_that_mixture_meV_per_atom": 28}, "structure": {"cell": {"a": 5.214, "c": 5.233}, "sites": [["Sr", "1a", 0, 0, 0], ["Rh", "1d", "1/3", "2/3", 0.5], ["Ru", "1f", "2/3", "1/3", 0.5], ["O", "6l", 0.3868, 0.0049, 0.2975]], "relaxed_in": "r²SCAN", "before_relaxation": {"source": "a calculated one from the Alexandria database", "space_group": "P312", "cell": {"a": 5.306, "c": 5.244}, "sites": [["Sr", "1a", 0, 0, 0], ["Rh", "1d", "1/3", "2/3", 0.5], ["Ru", "1f", "2/3", "1/3", 0.5], ["O", "6l", 0.3877, 0.0067, 0.297]]}}, "notes_on_the_results": {"notes": ["Through its 6 O, Sr shares corners with 6 Rh and 6 Ru. Through its 6 O, Rh shares edges with 3 Ru, and corners with 6 Sr. Through its 6 O, Ru shares edges with 3 Rh, and corners with 6 Sr.", "Without a U, the gap in r²SCAN of a compound with moments on an open d shell can be several times too narrow.", "The calculation leaves out spin–orbit coupling, which is strong on Rh and Ru, and can change or remove the moments, and with them the order and any gap."]}, "run_times": {"relaxation_and_ground_state": ["The learned potential PET-MAD, first guess at the structure, which DFT may not use (9 atoms): 12 s on 4 vCPUs (Intel Xeon).", "r²SCAN single point (9 atoms, 81 k-points, spin-polarised): 24 s on 4 vCPUs (AMD EPYC).", "r²SCAN single point (18 atoms, 196 k-points, spin-polarised, light settings): 15 s on 16 vCPUs (AMD EPYC).", "r²SCAN relaxation (9 atoms, 7×7×7 k-mesh, spin-polarised, 5 steps): 13 s on 16 vCPUs (AMD EPYC).", "r²SCAN single point, 6 runs (9 atoms, light settings): from 9 s (7×7×7 k-mesh) to 20 s (384 k-points, spin-polarised) on 4 vCPUs (AMD EPYC), summing to 97 s.", "r²SCAN single point, 7 runs (spin-polarised): from 10 s (18 atoms, 196 k-points, light settings) to 29 s (18 atoms, 192 k-points, light settings) on 16 vCPUs (AMD EPYC), summing to 2.3 min.", "r²SCAN single point with band energies, 3 runs (18 atoms, 500 k-points, spin-polarised): from 21 s (bands at 12 k-points) to 34 s (bands at 69 k-points) on 16 vCPUs (AMD EPYC), summing to 83 s.", "Together these used 75 vCPU-minutes."]}}